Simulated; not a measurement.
{"material": "amorphous Mg₀.₈Si₀.₂O₁.₂ on 4H-SiC", "family": "amorphous insulators on GaN and silicon carbide", "design": {"channel": "4H-SiC", "host": "Mg", "guest": "Si", "share": 0.2, "nitrogen": 0}, "what": "one cell of amorphous Mg₀.₈Si₀.₂O₁.₂", "formula": "Mg48O72Si12", "method": "Quenched from the melt with the learned potential PET-MAD, which also gave the vibrations, and relaxed with its cell in r²SCAN (our DFT code). The gap with vibrations is from one snapshot, so its difference from the gap at rest is noisy. A gap is at Γ. It passes over one filled level for every 20 anions, and up to as many empty ones that are spread over fewer than ten atoms. The optical permittivity is from r²SCAN in VASP.", "check_against_measurements": {"summary": "Barriers for holes were compared with 18 photoemission values from three groups, mostly of simple oxides on GaN. A change of insulator within one group's values was 0.63 eV off, against 1.03 eV for predicting no change, but among the metal oxides alone it was hardly better than predicting no change. Barriers for electrons failed the same check (1.6 eV off, no better than no change), and oxynitrides, the interface's own dipole and the other properties are unchecked.", "properties": {"barrier for holes": {"bar": "missed, with an error in a change of 0.63 eV, where 0.5 was allowed and predicting no change gives 1.03", "least_change_taken_as_resolved": "0.65 eV"}}, "failed": {"barrier for electrons": "an error in a change of 1.63 eV, against a bar of 0.50 and 1.60 for predicting no change"}}, "known_limit": "Against 12 measured cases on GaN and SiC, ten of this method's conduction edges were within about 0.8 eV, as often high as low. MgO's was about 3 eV too low, and that of an oxide of Al and Ti 1.5 eV too high. So a change in the barrier for electrons between insulators was no better than predicting none.", "caveats": ["By our own rule, a cell is partly crystallised if its cations' strongest Bragg peak is over half a perfect crystal's. Glassy ones have 0.15 to 0.4 of it, and some lie between.", "The hybrid's gaps of these glasses can miss those of real films by about 2 eV either way. Silica's is 9.9 eV against a measured 8.9 (Afanas'ev and Stesmans, 2000), and MgO's barriers on GaN are 2.3 eV for holes and 0.1 for electrons, against a measured 1.2 and 2.8 (Supardan and colleagues, 2019)."], "quench_ps": 14.4, "partly_crystallised": false, "density_g_cm3": 2.725, "optical_permittivity_zz": 2.603, "gap_ev": {"r2scan": 3.925, "hse06": 4.973, "dielectric_dependent_pbe0": 7.003, "dielectric_dependent_pbe0_with_vibrations": 6.6}, "cations": {"Mg": {"anions_around": 4.562, "median_bond_angstrom": 2.014}, "Si": {"anions_around": 4.0, "median_bond_angstrom": 1.629}}, "largest_force_left_ev_angstrom": 0.026, "structure_from_learned_potential": {"lattice_angstrom": [[11.768, 0.0, 0.0], [0.0, 11.768, 0.0], [0.0, 0.0, 11.768]], "sites_fractional": [["O", 0.367, 0.005, 0.8198], ["Mg", 0.4118, 0.8299, 0.789], ["Mg", 0.8388, 0.9652, 0.914], ["Si", 0.7211, 0.7889, 0.2606], ["O", 0.5556, 0.4894, 0.6213], ["O", 0.3653, 0.2428, 0.9603], ["O", 0.9909, 0.5481, 0.6201], ["O", 0.3602, 0.8941, 0.0759], ["Mg", 0.961, 0.4177, 0.5228], ["O", 0.9312, 0.2337, 0.0889], ["Mg", 0.1488, 0.4047, 0.9189], ["O", 0.6586, 0.2337, 0.0386], ["O", 0.8152, 0.3687, 0.9242], ["Mg", 0.538, 0.0063, 0.8984], ["O", 0.2079, 0.9998, 0.2928], ["O", 0.8407, 0.1339, 0.8348], ["Si", 0.3192, 0.7616, 0.0972], ["Si", 0.5758, 0.3918, 0.245], ["Mg", 0.4818, 0.2506, 0.0912], ["O", 0.2454, 0.4823, 0.3314], ["O", 0.4331, 0.6344, 0.4635], ["O", 0.1146, 0.3513, 0.5776], ["Mg", 0.4591, 0.7446, 0.3504], ["O", 0.0914, 0.561, 0.1744], ["O", 0.9735, 0.1102, 0.6456], ["Mg", 0.9298, 0.2479, 0.9238], ["O", 0.5662, 0.8522, 0.8409], ["O", 0.7903, 0.8102, 0.8843], ["Mg", 0.6936, 0.2369, 0.8715], ["Mg", 0.3555, 0.5595, 0.7526], ["Mg", 0.8033, 0.3453, 0.091], ["Mg", 0.7456, 0.7098, 0.4647], ["O", 0.749, 0.1387, 0.6228], ["Si", 0.9871, 0.5631, 0.0858], ["Mg", 0.9366, 0.8081, 0.3582], ["O", 0.9931, 0.0765, 0.2522], ["Mg", 0.3909, 0.0225, 0.1846], ["Mg", 0.7098, 0.4937, 0.8727], ["O", 0.9304, 0.6889, 0.055], ["Mg", 0.5776, 0.1678, 0.6505], ["O", 0.1833, 0.763, 0.0623], ["O", 0.835, 0.1957, 0.4062], ["Mg", 0.1919, 0.6604, 0.9276], ["Mg", 0.3839, 0.4778, 0.4303], ["Mg", 0.6487, 0.443, 0.4922], ["O", 0.2977, 0.4942, 0.6022], ["O", 0.567, 0.141, 0.8115], ["Si", 0.1423, 0.7988, 0.7574], ["O", 0.8733, 0.499, 0.1352], ["Mg", 0.0368, 0.1079, 0.0902], ["O", 0.8104, 0.6779, 0.2808], ["O", 0.8349, 0.3394, 0.5881], ["O", 0.8305, 0.5755, 0.7959], ["Mg", 0.4852, 0.2184, 0.4175], ["O", 0.6525, 0.6016, 0.9881], ["Mg", 0.7059, 0.2132, 0.3022], ["Mg", 0.1434, 0.5012, 0.6721], ["Mg", 0.493, 0.545, 0.0031], ["Mg", 0.8413, 0.5028, 0.315], ["Mg", 0.9744, 0.2422, 0.3116], ["O", 0.91, 0.7662, 0.5159], ["Mg", 0.8564, 0.9966, 0.1838], ["O", 0.2516, 0.8149, 0.8428], ["O", 0.6883, 0.7166, 0.6205], ["O", 0.6429, 0.2674, 0.4867], ["O", 0.5459, 0.255, 0.261], ["O", 0.2442, 0.193, 0.7166], ["O", 0.2152, 0.5248, 0.8297], ["O", 0.4058, 0.7031, 0.6888], ["Mg", 0.2227, 0.8838, 0.4351], ["Mg", 0.7705, 0.6348, 0.1065], ["O", 0.4136, 0.0767, 0.3462], ["O", 0.718, 0.3834, 0.2434], ["Si", 0.4065, 0.0067, 0.4682], ["O", 0.4787, 0.4839, 0.8357], ["Mg", 0.9314, 0.4525, 0.8289], ["O", 0.0512, 0.7526, 0.85], ["O", 0.4556, 0.2997, 0.6899], ["O", 0.6843, 0.7834, 0.1299], ["O", 0.624, 0.7688, 0.3547], ["O", 0.7217, 0.09, 0.1959], ["O", 0.0363, 0.8592, 0.2363], ["O", 0.1824, 0.3258, 0.06], ["O", 0.5156, 0.0747, 0.0809], ["O", 0.5148, 0.4253, 0.1255], ["Mg", 0.3023, 0.3158, 0.6125], ["O", 0.8037, 0.8919, 0.2981], ["Mg", 0.267, 0.1663, 0.3251], ["O", 0.1862, 0.0991, 0.0114], ["Mg", 0.2481, 0.0303, 0.6883], ["Mg", 0.9761, 0.9321, 0.5893], ["Si", 0.652, 0.0993, 0.0787], ["O", 0.4013, 0.8732, 0.4357], ["O", 0.0374, 0.3237, 0.8229], ["O", 0.9709, 0.4068, 0.3589], ["Mg", 0.2046, 0.6361, 0.2905], ["O", 0.5394, 0.453, 0.3613], ["O", 0.696, 0.0105, 0.9847], ["O", 0.3387, 0.2933, 0.4488], ["O", 0.6535, 0.365, 0.7761], ["O", 0.1652, 0.701, 0.6627], ["Si", 0.2615, 0.2128, 0.0464], ["Mg", 0.9027, 0.6959, 0.882], ["Mg", 0.7083, 0.8308, 0.7394], ["O", 0.7777, 0.5439, 0.4736], ["Mg", 0.0507, 0.6821, 0.5415], ["O", 0.028, 0.5178, 0.962], ["Mg", 0.8274, 0.6001, 0.6326], ["Mg", 0.2678, 0.9571, 0.9478], ["Mg", 0.1768, 0.3641, 0.4253], ["O", 0.0468, 0.9412, 0.4344], ["O", 0.4997, 0.0765, 0.5406], ["O", 0.2809, 0.0174, 0.5281], ["Mg", 0.0828, 0.2335, 0.6897], ["Mg", 0.6493, 0.7771, 0.9657], ["Si", 0.7768, 0.2372, 0.5238], ["O", 0.3394, 0.725, 0.2287], ["Mg", 0.5337, 0.6551, 0.5977], ["O", 0.1763, 0.7201, 0.4347], ["Mg", 0.2996, 0.6686, 0.5551], ["Si", 0.0735, 0.976, 0.3024], ["Si", 0.5332, 0.4085, 0.7309], ["O", 0.1148, 0.9172, 0.6922], ["Mg", 0.0289, 0.8246, 0.0747], ["Mg", 0.393, 0.1819, 0.8084], ["O", 0.9496, 0.9708, 0.0394], ["O", 0.1374, 0.261, 0.3026], ["Si", 0.8525, 0.0869, 0.7043], ["Mg", 0.153, 0.4036, 0.2107], ["O", 0.3282, 0.1835, 0.1643], ["O", 0.8355, 0.9502, 0.7054], ["O", 0.3727, 0.6666, 0.009]]}, "structure_after_r2scan": {"lattice_angstrom": [[11.82, -0.093, -0.193], [-0.093, 11.767, -0.362], [-0.193, -0.362, 11.65]], "sites_fractional": [["O", 0.3667, 0.0039, 0.8204], ["Mg", 0.4073, 0.8285, 0.7985], ["Mg", 0.8431, 0.961, 0.9106], ["Si", 0.7197, 0.7964, 0.2672], ["O", 0.5527, 0.4888, 0.6216], ["O", 0.3638, 0.2405, 0.959], ["O", 0.9938, 0.5479, 0.6086], ["O", 0.3547, 0.8952, 0.0784], ["Mg", 0.9627, 0.4103, 0.5153], ["O", 0.9367, 0.2427, 0.1026], ["Mg", 0.1426, 0.4051, 0.9131], ["O", 0.6654, 0.2341, 0.0417], ["O", 0.8141, 0.3635, 0.9223], ["Mg", 0.5402, 0.0096, 0.8926], ["O", 0.196, 0.0025, 0.298], ["O", 0.8439, 0.1351, 0.8403], ["Si", 0.3183, 0.7609, 0.0968], ["Si", 0.5792, 0.3912, 0.2459], ["Mg", 0.484, 0.2476, 0.0862], ["O", 0.2446, 0.4819, 0.3306], ["O", 0.4305, 0.6363, 0.4645], ["O", 0.1135, 0.3438, 0.5725], ["Mg", 0.4577, 0.7436, 0.3536], ["O", 0.0817, 0.5679, 0.1916], ["O", 0.9718, 0.1015, 0.649], ["Mg", 0.9375, 0.2536, 0.9339], ["O", 0.5663, 0.8517, 0.8401], ["O", 0.792, 0.8021, 0.8804], ["Mg", 0.6962, 0.2367, 0.8736], ["Mg", 0.354, 0.5611, 0.7582], ["Mg", 0.8023, 0.3476, 0.0927], ["Mg", 0.7428, 0.7033, 0.4614], ["O", 0.7528, 0.1428, 0.6257], ["Si", 0.987, 0.5688, 0.0903], ["Mg", 0.9335, 0.808, 0.3624], ["O", 0.9841, 0.0767, 0.2605], ["Mg", 0.4047, 0.0278, 0.1788], ["Mg", 0.7144, 0.4923, 0.8753], ["O", 0.9288, 0.6906, 0.0559], ["Mg", 0.5823, 0.1797, 0.6532], ["O", 0.1814, 0.7535, 0.0643], ["O", 0.8429, 0.2129, 0.4162], ["Mg", 0.1673, 0.6478, 0.9272], ["Mg", 0.3829, 0.4758, 0.4315], ["Mg", 0.6468, 0.4487, 0.4924], ["O", 0.2956, 0.4924, 0.5982], ["O", 0.5661, 0.1429, 0.8104], ["Si", 0.1408, 0.7953, 0.7615], ["O", 0.8717, 0.5039, 0.1319], ["Mg", 0.0378, 0.1092, 0.1009], ["O", 0.8081, 0.6843, 0.2854], ["O", 0.8523, 0.3405, 0.6139], ["O", 0.8311, 0.5596, 0.7861], ["Mg", 0.4848, 0.2211, 0.4163], ["O", 0.656, 0.6035, 0.9888], ["Mg", 0.7103, 0.2186, 0.309], ["Mg", 0.1429, 0.5028, 0.6679], ["Mg", 0.4968, 0.5462, 0.0059], ["Mg", 0.8461, 0.504, 0.3126], ["Mg", 0.9712, 0.2463, 0.2962], ["O", 0.9118, 0.7632, 0.5201], ["Mg", 0.8539, 0.9844, 0.1853], ["O", 0.2488, 0.8148, 0.851], ["O", 0.6887, 0.7109, 0.6175], ["O", 0.6522, 0.2766, 0.4946], ["O", 0.5499, 0.2544, 0.261], ["O", 0.2429, 0.1925, 0.7151], ["O", 0.2143, 0.5186, 0.8261], ["O", 0.4055, 0.7001, 0.6946], ["Mg", 0.225, 0.8854, 0.4287], ["Mg", 0.774, 0.6419, 0.1088], ["O", 0.4088, 0.0767, 0.3433], ["O", 0.7206, 0.3857, 0.2481], ["Si", 0.4075, 0.0123, 0.4665], ["O", 0.4805, 0.4845, 0.8359], ["Mg", 0.8971, 0.4091, 0.7737], ["O", 0.046, 0.749, 0.8461], ["O", 0.4523, 0.2985, 0.6851], ["O", 0.6932, 0.7955, 0.1314], ["O", 0.6214, 0.7666, 0.3524], ["O", 0.729, 0.0927, 0.1978], ["O", 0.0209, 0.8612, 0.2369], ["O", 0.1832, 0.3292, 0.0547], ["O", 0.5228, 0.0748, 0.0739], ["O", 0.5211, 0.4227, 0.1241], ["Mg", 0.2977, 0.3116, 0.609], ["O", 0.801, 0.9004, 0.3153], ["Mg", 0.2641, 0.1667, 0.3173], ["O", 0.1793, 0.1017, 0.0061], ["Mg", 0.245, 0.0274, 0.6892], ["Mg", 0.9746, 0.9268, 0.5938], ["Si", 0.6599, 0.1009, 0.0775], ["O", 0.4052, 0.8778, 0.434], ["O", 0.0292, 0.3186, 0.8178], ["O", 0.9762, 0.41, 0.3519], ["Mg", 0.209, 0.6354, 0.2918], ["O", 0.5382, 0.4544, 0.3625], ["O", 0.7026, 0.011, 0.9799], ["O", 0.3369, 0.2926, 0.4434], ["O", 0.6519, 0.3595, 0.7691], ["O", 0.1667, 0.6946, 0.6649], ["Si", 0.26, 0.2153, 0.043], ["Mg", 0.9013, 0.6845, 0.88], ["Mg", 0.7054, 0.8296, 0.7389], ["O", 0.7808, 0.5379, 0.4704], ["Mg", 0.0536, 0.6802, 0.5362], ["O", 0.043, 0.5271, 0.971], ["Mg", 0.8359, 0.6058, 0.6279], ["Mg", 0.2679, 0.9626, 0.9486], ["Mg", 0.1767, 0.3655, 0.4205], ["O", 0.0432, 0.9413, 0.4409], ["O", 0.5054, 0.0882, 0.5348], ["O", 0.286, 0.0201, 0.5304], ["Mg", 0.0832, 0.2289, 0.6842], ["Mg", 0.6529, 0.7789, 0.9638], ["Si", 0.7832, 0.2435, 0.5363], ["O", 0.3373, 0.7279, 0.23], ["Mg", 0.5311, 0.6542, 0.6028], ["O", 0.178, 0.7237, 0.4369], ["Mg", 0.2987, 0.6674, 0.5574], ["Si", 0.0632, 0.9786, 0.3105], ["Si", 0.5317, 0.4089, 0.728], ["O", 0.1144, 0.9116, 0.6975], ["Mg", 0.0321, 0.8262, 0.0735], ["Mg", 0.3946, 0.1822, 0.8041], ["O", 0.952, 0.9697, 0.0408], ["O", 0.1352, 0.2591, 0.2886], ["Si", 0.8522, 0.0848, 0.7079], ["Mg", 0.1403, 0.4052, 0.2087], ["O", 0.3307, 0.183, 0.1596], ["O", 0.8285, 0.9489, 0.7075], ["O", 0.382, 0.6687, 0.0109]]}, "run_times": ["r²SCAN and HSE06 on the channel's crystal in our DFT code (8 atoms): 8 s on 16 vCPUs (Intel Xeon).", "melt, quench and vibrations of the glass with PET-MAD, 6 runs (132 atoms): 2,830 to 3,625 s each on 4 vCPUs (AMD EPYC).", "r²SCAN relaxation of the glass in our DFT code, 6 runs (132 atoms): 139 to 285 s each on 16 vCPUs (AMD EPYC, Intel Xeon).", "levels of the glass in our DFT code, once with HSE06 and twice with dielectric-dependent PBE0, 6 runs (132 atoms): 309 to 537 s each on 16 vCPUs (AMD EPYC, Intel Xeon).", "melt and quench of the insulator on the channel with PET-MAD, 10 runs (301 atoms): 630 to 2,177 s each on 16 vCPUs (AMD EPYC, Intel Xeon).", "r²SCAN relaxation of the stack in our DFT code, 10 runs (397 atoms): 172 to 303 s each on 16 vCPUs (AMD EPYC, Intel Xeon)."]}